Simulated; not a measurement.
{"film": "TiSi2", "face": "C49-TiSi₂(021)", "precursor": "TiI4", "co_reactants": ["Si2Cl6", "H2"], "about": "A calculated cycle of thermal atomic layer deposition (ALD), in growth on one face of the film itself, so it says nothing of nucleation on another material. Its values are calculated, and use a measurement only where they say so. The precursor and the process may never have been tried, and volatility wasn't calculated. * marks an adsorbed species, (g) a gas and (s) a solid. Formulas show which atoms are joined, and no multiple bonds.", "caveat": "In rev-vdW-DF2's tests of this slab with Cl, CO and an adatom, a finer k-mesh than the energies' moved an energy of adsorption by up to 0.010 eV (0.7%), a wider cell (where the site was the same) by 0.01 eV (0.8%), and more held layers by 0.04 eV (3.3%), where the percentages are of those energies' mean size. By rev-vdW-DF2's static energies this ending would take up more Si even at the film's Si-poor limit, so a lone fragment here binds to a face that would probably be partly covered. The solid TiSi2 of a cycle's reactions is the usual form, against which this one's static energy is -0.015 eV an atom in rev-vdW-DF2. The film is taken to be this form of the crystal, though it may grow in another, or be amorphous.", "series": ["Thermal ALD on C49-TiSi₂(021) with Si2Cl6 and then H2, in which the metal's precursor changes", "Thermal ALD on C49-TiSi₂(021) from TiI4, in which the co-reactant changes", "Thermal ALD from TiI4 and Si2Cl6 and then H2, in which the film or its face changes"], "conditions": "TiI4 at 10 Pa for 2 s, then Si2Cl6 at 100 Pa for 10 s, then H2 at 100 Pa for 10 s, each followed by 5 s in vacuum.", "method": {"slab": "The slab was cut from the crystal at rev-vdW-DF2's lattice (a = 3.537, b = 13.585, c = 3.572 Å), and is 8.6 Å thick, with its lowest 56% of atoms held and Si outermost. In rev-vdW-DF2 it had the lowest surface energy, by only 0.1%, of 34 endings of 9 low-index faces that aren't polar, each in its smallest cell, at chemical potentials midway between those of the film's equilibria with its two neighbouring solids.", "dft": "Plane-wave PAW DFT in our DFT code. Each adsorbed fragment and each step was calculated alone on a slab about 11 to 14 Å wide. Learned potentials proposed poses and paths, and rev-vdW-DF2 gave the structures and the adsorbates' harmonic vibrations. r²SCAN+rVV10, optB88-vdW and RPBE are single points on those. optB88-vdW is close kin to rev-vdW-DF2, so their agreement shows little. RPBE has no dispersion, and can leave a molecule unbound on those structures, which acts as a false barrier to its landing, so its kinetics means little for bulky precursors.", "network": "The steps were listed by rule: the loss of each ligand, the scissions of small fragments, chosen transfers of H and of ligands, and the ways to volatile products. A step outside that list may be faster. A metal complex or silane that any of our cycles doses is taken only in the pose in which it lands, even where a step makes it on the face. Some have a form that is lower by 0.2 to about 2 eV, so such a step can be far too slow.", "rates": "Harmonic transition-state theory, on the adsorbates' own modes less a saddle's lowest, with those under 50 cm⁻¹ raised to that, and ideal gases with their full entropy. There's no tunnelling, and equivalent paths count once. Diffusion and a molecule's landing in its adsorbed state are assumed to have no barrier. An atom joins or leaves a solid, with no barrier, as a bare adatom. On a flat face a lone one usually lies well above the solid, so the last ligand may leave more easily at a real step or island. A metal atom can also do so with one of the face's O, as at a kink, and in a further run with one halogen. Either can give etching, which may or may not be real. Where DFT's layers of a compound film's own elements, or of Al or Zn, gather into islands, atoms also pass straight between those and the solids, which can speed etching as well as growth, though a step's values are a lone adatom's. Other atoms first have to leave theirs.", "simulation": "Our own mean-field rate equations, with 15 sites a nm² and nothing fitted to measurements, ran from the clean face for up to 100 cycles. Residues can go on building up for thousands, so even a growth that isn't marked as still changing may later fall, or stop. By-products never return, one with a metal, Si or B but no C or H leaves no faster than its vapour pressure in that functional allows (where it isn't also a reactant, and the calculated solids and 100 Pa of O2 can make it up; RPBE's is often many powers of ten above the others', and can give false etching), and the face keeps its structure. In a cycle, residues stay on top and block the face, and a solid that their chemical potentials favour is only noted. The precursor was also run by itself, on the steps that all its cycles on this face share, and once more with its metal's carbides, nitrides, oxides and phosphides free to grow and one atomic layer of the film within reach. Any carbon of its own can also become graphite, with no barrier, in a third such run, and in no other. In those three its own O, and its N except on a nitride, are crowded as its other fragments are. No other solid has a surface of its own, so the model can miss the growth of an oxide that ends a real window. The cycles ended sooner only where they repeated exactly, or were very slow to integrate. Any others are marked as still changing if their deposit varied by over 5% plus 0.005 atoms a nm² in the last 30, unless they swing. A swing's mean can depend on the time steps. The metal and each calculated compound of the film's two elements can grow, with no barrier to nucleation or to mixing, though a bare metal atom reaches a compound only through its pure solid, and one atomic layer of the earlier film can react in each cycle, or in the whole of a reactant's run by itself. Many windows rest on that depth. Si or B that nothing takes up stays adsorbed, so its dose limits itself by assumption. Bare foreign adatoms that are under 1e-20 a site name no solid, unless the face also holds islands of them, or bare carbon chains. A gas whose solids weren't calculated is assumed to have another halide's vapour pressure: TiI3 takes TiBr3's. In rev-vdW-DF2 at 300 °C, 37 pairs of one metal's like chlorides, bromides and iodides, of which at least one was under 100 Pa, differed by a mean 0.8 powers of ten (6% of the free energy of vaporisation), and Mo's and Rh's fluorides by up to 4.", "crowding": "A fragment's binding weakens as in DFT's layers of it, or of one with the same two or more atoms other than H, and steeply beyond the densest, which a small cell can make too sharp for a large ligand. Any other, and NH3, is raised by the layer's spreading pressure times its van der Waals footprint, and if it's volatile by at most its binding. Any attraction in DFT's layers is left out, unless single atoms gather into islands. A gas with a calculated vapour pressure counts as volatile above 1e-4 Pa, a sharp switch that can itself start or stop the growth. Only this cycle's own layers lend their curves, so another cycle on this face may crowd the same fragment differently. A molecule that may lie on top of the layer takes almost no room, so one that evaporates slowly can pile up past a layer. A metal complex's saddle is raised as its reactants are, and any other by the mean of its two sides. There are no hydrogen bonds between unlike species, so NH3 and H2O are hindered too much. In 5678 of our rev-vdW-DF2 calculations of a fragment or a saddle in a layer of another, made after this rule was chosen, the mean rise was 0.52 eV, and 0.80 eV by this rule, whose mean error was 0.50 eV (77% of the rises' mean size). 40% of those layers were of O, CO, Cl or F, and 75% on pure metals. A full layer can jam, since a step's products need their whole size in it, which can give a false lack of growth. Growth can be very sensitive to those sizes: making one residue 7% smaller cut one cycle's a hundredfold, and giving fragments that differ only in H their own sizes, in place of one, moved some onsets by over 200 K, in several functionals alike. The model also assumes that H crowds only H, that bare metal atoms crowd only each other, that a co-reactant's own O, N, halogen, Si, B, Al or Zn species crowd only each other (but for O beside a halide or oxide precursor), and that all the rest crowd each other. In DFT's layers those groups do crowd each other. The assumption stands in for a real layer's defects and for reactions on top of it, so the groups' amounts can add up to more than a real face holds. One further run has a single group."}, "checks_against_measurements": ["This model missed our pass mark against published processes (70% of each outcome right, and temperatures within 50 K, better than guessing their median and 75% in order). So did an earlier version, whose cases guided its changes. It ran at its own doses, on flat faces, and is fitted to no case, but wasn't built blind to any. Growth counted, self-limited or not, at any temperature that the paper tried, unless one foreign solid stayed favoured. The figures are rev-vdW-DF2's. Its new cases are too few for a pass. Of 6 processes that grew the metal, it grew it in 3, but all of those are just old cases with one more dose. In 6 that grew an oxide or a nitride, it grew no metal, but nothing else either. For 7 precursors, its temperatures of decomposition were a mean 219 K from the published ones (42% of the absolute temperature; +162 K with its sign), or 120 K (23%; +40 K) if their carbon can become graphite, against 85 K for guessing their median. Many of the published ones are only upper bounds, and one is disputed. On the old cases, which are no test of the changes, it grew the metal in 19 of the 24 that did (RPBE in 4, and rev-vdW-DF2 in 2 if every adsorbate crowds every other), and wrongly in 3 of the 11 that didn't. It was off by 78 K (16%; +58 K) in 18 lowest reported temperatures of growth, against 47 K for guessing, and by 267 K (50%; +255 K) in 8 of decomposition, or 126 K (24%; +37 K) with graphite, against 86 K. Temperatures outside 50 to 650 °C count as those ends, and without graphite 9 of the 15 precursors didn't decompose below 650 °C. Most of the processes that grew the metal burn the ligands of Ru, Rh or Ir, and none confirms the model's growth from a chloride, or of a silicide or an aluminide.", "The model also missed our pass mark on published processes for Co, Cu, Ni, Pt, W and four nitrides, with no silicide or aluminide among them. They were listed beforehand, but the model was then changed after runs on closely related cycles, and a few weren't calculated. In rev-vdW-DF2 it grew the metal in 13 of 15 that did (7 if every adsorbate crowds every other, and 4 in RPBE), though two of those were only a Cu precursor's own decomposition. The count stayed at 13 until more of nitrogen's steps were added, which made it 14, but that came after these results had been seen, so the gain is no test. It grew the metal in just 2 of 12 more that had been set aside as poorer tests. It grew a conducting nitride in 2 of 10 that did, and only from 450 °C. Of 28 that gave an oxide, another nitride or nothing, it wrongly grew the conductor in 11 (4 with that crowding), and nothing in 14. With O₂ or O₃ as the only co-reactant, all 12 processes of Co, Cu, Ni and W really gave oxides, but it gave the metal in 7. It was off by a mean 122 K (23% of the absolute temperature; +89 K with its sign) in 11 lowest reported temperatures of growth, most of all on the nitrides, against 79 K for guessing their median. In 11 temperatures of decomposition, many only bounds and none on Cu or Ni, it was off by 264 K (51%; +264 K), or 135 K (26%; +84 K) with graphite, against 66 K. Those figures count as 650 °C the 2 that didn't grow below that, and the 7 that didn't decompose (1 with graphite).", "Against the tabulated enthalpies of 26 whole reactions of 12 precursors (halides, carbonyls and RuO₄), for each molecule of precursor, the mean absolute error was 1.57 eV (47% of the mean size) in rev-vdW-DF2, 1.59 (47%) in r²SCAN+rVV10, 1.94 (57%) in optB88-vdW and 1.76 (52%) in RPBE. Every one was too far uphill in every method, so the methods' spread doesn't show this error. VASP repeated three of them in all but RPBE, and was a further 0.05 to 0.36 eV uphill (2% to 13% of the error). In rev-vdW-DF2, 93 differences between them of over 0.3 eV (5.1 on average) were 15% off, and 95% had the right sign. So rev-vdW-DF2 missed our pass mark (0.5 eV and 15%). For 3 that burn two precursors' ligands, the mean absolute error was 5.53 eV (8.9% of the mean size) in rev-vdW-DF2, 4.46 (7.1%) in r²SCAN+rVV10, 5.67 (9.1%) in optB88-vdW and 4.88 (7.8%) in RPBE. So rev-vdW-DF2 missed our pass mark (the same).", "Against 15 barriers of small molecules on Ru, Rh, Ir and NiAl, derived from measurements (three are those of functionals that match molecular beams, one of them RPBE), the mean absolute error was 0.41 eV (46% of the mean size) in rev-vdW-DF2, 0.50 (55%) in r²SCAN+rVV10, 0.35 (39%) in optB88-vdW and 0.16 (18%) in RPBE. On average rev-vdW-DF2 put the 7 from the gas 0.56 eV (77%) too low, the 5 splittings on the surface 0.29 eV (31%) too low and the 3 recombinations 0.28 eV (22%) too high. In rev-vdW-DF2, 29 differences between them of over 0.2 eV (0.87 on average) were 58% off, and 86% had the right sign. So rev-vdW-DF2 missed our pass mark (0.2 eV and 25%, with differences under 50% off and 85% right in sign). RPBE met it. Trends between faces are barely tested. No measured case had a halogen, a precursor or a large ligand, or was on Mo or a silicide.", "Against 9 binding energies of H, O and small molecules on Ru, Rh and Ir, derived from measurements, the mean absolute error was 0.33 eV (29% of the mean size) in rev-vdW-DF2, 0.49 (43%) in r²SCAN+rVV10, 0.33 (29%) in optB88-vdW and 0.29 (25%) in RPBE. In rev-vdW-DF2, all of them were too strong. RPBE's error is mostly that of NH₃ and two alkanes, which it binds too weakly or not at all. In rev-vdW-DF2, 7 differences between them of over 0.2 eV (0.61 on average) were 25% off, and 100% had the right sign. So rev-vdW-DF2 missed our pass mark (0.2 eV and 25%, with differences under 50% off and 85% right in sign). Trends between faces are barely tested. No measured case had a halogen, a precursor or a large ligand, or was on Mo or a compound."], "this_network": {"fragments": 50, "steps": {"with a saddle": 62, "with no saddle on their lowest proposed path": 3, "with an estimated top": 5, "dropped, since a fragment of theirs falls apart by itself": 2}, "layers": 8}, "how_steps_are_given": "Each functional's list is the reaction energy and the barrier (electronic, in eV), and log10 of the rate constant per second at 200, 300 and 400 °C. All are for the bare face, and count from reactants that lie apart, so crowding changes them. A rate is the constant times each reactant's coverage, and a landing's is for one site at its dose's pressure. The bonds and the prefactor are rev-vdW-DF2's, and the prefactor goes with the electronic barrier at 300 °C. The lists of fastest steps rank only scissions, chosen transfers and desorption, and not additions or most other reverse steps, which may be faster.", "cycle": {"simulation": "rev-vdW-DF2's at 400 °C", "outcome": "no growth of TiSi2", "route": "A closed route for one unit of film, which doesn't run at any useful rate. It's pieced together from the commonest steps in any of that simulation's cycles, with a preference for taking up a co-reactant and for ordinary by-products.", "net": {"reaction": "TiI4(g) + Si2Cl6(g) + 5 H2(g) → TiSi2(s) + 6 HCl(g) + 4 HI(g)", "electronic energy, and free energy at 200, 300 and 400 °C with each gas at 1 bar, in eV": {"rev-vdW-DF2": [7.15, 4.89, 4.44, 4.01], "r²SCAN+rVV10": [7.65, 5.39, 4.94, 4.51], "optB88-vdW": [7.97, 5.7, 5.26, 4.82], "RPBE": [6.82, 4.55, 4.11, 3.67]}, "agreement": "The functionals agree on the sign at 300 °C, where they differ by up to 1.15 eV, or 25% of its mean size.", "by_other_methods": {"about": "Enthalpy at 298 K, partly from measurement. The gases and the solid's free atoms are in each method, in Gaussians, with rev-vdW-DF2's vibrations. The atoms condense by their elements' measured enthalpies of sublimation (CRC Handbook, 2000), and a compound forms from its elements in rev-vdW-DF2. It has no spin–orbit coupling, whose lowering of a heavy atom would put deposition further downhill. No rate or simulation uses it. Against the tabulated enthalpies of 12 reductions of gaseous halides and oxides by H₂, the mean absolute error was 0.46 eV (20% of the mean size) in ωB97M-V, 0.55 (23%) in ωB97M(2) and 0.35 (15%) in CCSD(T). So ωB97M-V missed our pass mark (0.5 eV and 15%). On the 26 reactions by which the slabs' methods were checked, the mean absolute error was 0.72 eV (21% of the mean size) in ωB97M-V, 0.85 (25%) in ωB97M(2) and 0.32 (9.4%) in CCSD(T). On the 3 that burn ligands, the mean absolute error was 1.68 eV (2.7% of the mean size) in ωB97M-V, 1.68 (2.7%) in ωB97M(2) and 0.32 (2.1%) in CCSD(T) (on the 1 that gave a value). No scored case had Rh or Ir.", "enthalpy_at_25_°C_eV": {"CCSD(T)": 6.36, "ωB97M-V": 5.73, "ωB97M(2)": 6.66}}}, "doses": [{"dose": "TiI4", "sum": "TiSi2(s) + TiI4(g) → 2 TiSi(s) + 4 I*", "steps": [{"step": "TiI4(g) → TiI4*", "rev-vdW-DF2": [-2.01, 0.0, 3.5, 3.5, 3.5], "r²SCAN+rVV10": [-2.07, 0.0, 3.5, 3.5, 3.5], "optB88-vdW": [-1.94, 0.0, 3.5, 3.5, 3.5], "RPBE": [-0.15, 0.0, -0.7, -0.7, -0.7]}, {"step": "TiI4* → TiI3* + I*, with no saddle by assumption", "note": "Many starts of TiI4* fell apart as they relaxed on the learned potential PET-MAD, so the simulation lets it split and rejoin with no saddle, beside any path that has one. DFT didn't test that.", "reaction_energy_eV": {"rev-vdW-DF2": -0.66, "r²SCAN+rVV10": -0.62, "optB88-vdW": -0.51, "RPBE": -0.58}}, {"step": "TiI3* → TiI2* + I*", "rev-vdW-DF2": [-0.39, 0.24, 9.9, 10.4, 10.7], "r²SCAN+rVV10": [-0.5, 0.29, 9.4, 10.0, 10.3], "optB88-vdW": [-0.39, 0.24, 10.0, 10.4, 10.7], "RPBE": [-0.57, 0.18, 10.6, 10.9, 11.1], "bonds_at_the_saddle": "Ti–I 3.08 Å", "log10_prefactor": 12.5}, {"step": "TiI2* → TiI* + I*", "rev-vdW-DF2": [-0.17, 0.41, 8.0, 8.7, 9.3], "r²SCAN+rVV10": [-0.29, 0.45, 7.6, 8.4, 9.0], "optB88-vdW": [-0.18, 0.41, 8.0, 8.8, 9.3], "RPBE": [-0.21, 0.45, 7.5, 8.4, 9.0], "bonds_at_the_saddle": "Ti–I 2.97 Å", "log10_prefactor": 12.4}, {"step": "TiI* → Ti* + I*", "rev-vdW-DF2": [0.5, 0.76, 4.2, 5.6, 6.6], "r²SCAN+rVV10": [0.49, 0.85, 3.2, 4.8, 5.9], "optB88-vdW": [0.58, 0.79, 3.8, 5.3, 6.3], "RPBE": [0.71, 1.06, 1.0, 2.9, 4.3], "bonds_at_the_saddle": "Ti–I 3.01 Å", "log10_prefactor": 12.3}, {"step": "Ti* → Ti(s)", "reaction_energy_eV": {"rev-vdW-DF2": 0.47, "r²SCAN+rVV10": 0.6, "optB88-vdW": 0.43, "RPBE": 0.49}}, {"step": "TiSi2(s) → TiSi(s) + Si*", "reaction_energy_eV": {"rev-vdW-DF2": 0.1, "r²SCAN+rVV10": 0.0, "optB88-vdW": -0.03, "RPBE": 0.07}}, {"step": "Ti(s) + Si* → TiSi(s)", "reaction_energy_eV": {"rev-vdW-DF2": -1.53, "r²SCAN+rVV10": -1.63, "optB88-vdW": -1.45, "RPBE": -1.49}}]}, {"dose": "Si2Cl6", "sum": "2 TiSi(s) + Si2Cl6(g) → 2 TiSi2(s) + 6 Cl*", "steps": [{"step": "Si2Cl6(g) → Si2Cl6*", "rev-vdW-DF2": [-0.48, 0.0, 4.7, 4.4, 4.0], "r²SCAN+rVV10": [-0.49, 0.0, 4.7, 4.5, 4.1], "optB88-vdW": [-0.64, 0.0, 4.7, 4.7, 4.6], "RPBE": [0.4, 0.4, -4.2, -3.2, -2.5]}, {"step": "Si2Cl6* → SiCl2SiCl3* + Cl*", "rev-vdW-DF2": [-1.21, 0.42, 8.0, 8.8, 9.3], "r²SCAN+rVV10": [-1.3, 0.58, 6.3, 7.4, 8.1], "optB88-vdW": [-1.14, 0.5, 7.2, 8.1, 8.8], "RPBE": [-0.65, 0.9, 3.0, 4.6, 5.8], "bonds_at_the_saddle": "Si–Cl 2.29 Å", "log10_prefactor": 12.5}, {"step": "SiCl2SiCl3* → SiCl3* + SiCl2*", "rev-vdW-DF2": [-0.61, 0.55, 6.9, 7.9, 8.6], "r²SCAN+rVV10": [-0.71, 0.75, 4.9, 6.2, 7.2], "optB88-vdW": [-0.51, 0.65, 5.9, 7.1, 8.0], "RPBE": [-0.48, 0.75, 4.8, 6.2, 7.2], "bonds_at_the_saddle": "Si–Si 2.71 Å", "log10_prefactor": 12.8}, {"step": "SiCl3* → SiCl2* + Cl*", "rev-vdW-DF2": [-0.6, 0.35, 8.8, 9.5, 9.9], "r²SCAN+rVV10": [-0.65, 0.55, 6.8, 7.8, 8.5], "optB88-vdW": [-0.5, 0.42, 8.1, 8.8, 9.4], "RPBE": [-0.47, 0.42, 8.1, 8.9, 9.4], "bonds_at_the_saddle": "Cl–Si 2.39 Å", "log10_prefactor": 12.6}, {"step": "SiCl2* → SiCl* + Cl*", "times": "2", "rev-vdW-DF2": [-0.72, 0.4, 8.2, 9.0, 9.5], "r²SCAN+rVV10": [-0.73, 0.6, 6.2, 7.3, 8.0], "optB88-vdW": [-0.6, 0.45, 7.7, 8.5, 9.1], "RPBE": [-0.56, 0.66, 5.4, 6.7, 7.5], "bonds_at_the_saddle": "Si–Cl 2.38 Å", "log10_prefactor": 12.5}, {"step": "SiCl* → Cl* + Si*", "times": "2", "rev-vdW-DF2": [-0.18, 0.71, 5.0, 6.3, 7.2], "r²SCAN+rVV10": [-0.22, 0.82, 3.9, 5.4, 6.4], "optB88-vdW": [-0.23, 4.7, 6.0, 7.0], "RPBE": [0.05, 0.78, 4.3, 5.7, 6.7], "bonds_at_the_saddle": "Si–Cl 2.57 Å", "log10_prefactor": 12.6}, {"step": "TiSi(s) + Si* → TiSi2(s)", "times": "2", "reaction_energy_eV": {"rev-vdW-DF2": -0.1, "r²SCAN+rVV10": 0.0, "optB88-vdW": 0.03, "RPBE": -0.07}}]}, {"dose": "H2", "sum": "5 H2(g) + 6 Cl* + 4 I* → 6 HCl(g) + 4 HI(g)", "steps": [{"step": "H2(g) → H2*", "times": "5", "rev-vdW-DF2": [-0.05, 0.0, 5.8, 5.7, 5.7], "r²SCAN+rVV10": [-0.04, 0.0, 5.8, 5.7, 5.7], "optB88-vdW": [-0.06, 0.0, 5.8, 5.7, 5.7], "RPBE": [0.01, 0.01, 5.8, 5.7, 5.7]}, {"step": "H2* → 2 H*", "times": "5", "note": "Its top is the highest of several saddles.", "rev-vdW-DF2": [-0.77, 0.18, 8.2, 8.5, 8.7], "r²SCAN+rVV10": [-0.99, 0.16, 8.4, 8.7, 8.9], "optB88-vdW": [-0.72, 0.2, 8.0, 8.4, 8.6], "RPBE": [-0.57, 0.27, 7.2, 7.7, 8.1], "bonds_at_the_saddle": "H–H 0.77 Å", "log10_prefactor": 10.1}, {"step": "Cl* + H* → HCl*", "times": "6", "rev-vdW-DF2": [1.66, 1.71, -4.5, -1.3, 0.9], "r²SCAN+rVV10": [1.87, 1.92, -6.7, -3.1, -0.7], "optB88-vdW": [1.63, 1.7, -4.3, -1.2, 1.0], "RPBE": [1.31, 1.49, -2.0, 0.7, 2.6], "bonds_at_the_saddle": "Cl–H 1.43 Å", "log10_prefactor": 13.7}, {"step": "HCl* → HCl(g)", "times": "6", "rev-vdW-DF2": [0.25, 0.25, 11.9, 12.2, 12.4], "r²SCAN+rVV10": [0.24, 0.24, 11.9, 12.2, 12.4], "optB88-vdW": [0.28, 0.28, 11.5, 11.9, 12.2], "RPBE": [0.01, 0.01, 13.0, 13.1, 13.1], "log10_prefactor": 14.4}, {"step": "H* + I* → HI*", "times": "4", "rev-vdW-DF2": [1.84, 1.86, -5.7, -2.2, 0.2], "r²SCAN+rVV10": [2.05, 2.08, -8.0, -4.1, -1.4], "optB88-vdW": [1.78, 1.8, -5.0, -1.7, 0.7], "RPBE": [1.52, 1.54, -2.2, 0.7, 2.7], "bonds_at_the_saddle": "I–H 1.65 Å", "log10_prefactor": 14.2}, {"step": "HI* → HI(g)", "times": "4", "rev-vdW-DF2": [0.26, 0.26, 11.8, 12.1, 12.3], "r²SCAN+rVV10": [0.26, 0.26, 11.9, 12.2, 12.4], "optB88-vdW": [0.3, 0.3, 11.3, 11.7, 12.0], "RPBE": [-0.07, 0.0, 13.0, 13.1, 13.1], "log10_prefactor": 14.4}]}]}, "competing_reactions": {"fastest_steps_of_each_reactant_and_ligand": {"TiI4*": [{"step": "TiI4* → TiI3* + I*", "rev-vdW-DF2": [-0.66, 0.03, 12.6, 12.7, 12.7], "r²SCAN+rVV10": [-0.62, 0.08, 12.0, 12.2, 12.3], "optB88-vdW": [-0.51, 0.13, 11.6, 11.8, 12.0], "RPBE": [-0.58, 0.06, 12.3, 12.4, 12.5], "bonds_at_the_saddle": "Ti–I 3.59 Å", "log10_prefactor": 12.9}, {"step": "TiI4* + Si* → TiI3* + SiI*", "rev-vdW-DF2": [-0.37, 0.41, 8.0, 8.7, 9.3], "r²SCAN+rVV10": [-0.27, 0.42, 7.9, 8.7, 9.3], "optB88-vdW": [-0.18, 0.37, 8.5, 9.2, 9.6], "RPBE": [-0.54, 0.13, 11.0, 11.2, 11.4], "bonds_at_the_saddle": "Ti–I 3.54 Å, I–Si 2.56 Å", "log10_prefactor": 12.4}, {"step": "TiI4* → TiI4(g)", "rev-vdW-DF2": [2.01, 2.01, -2.5, 1.0, 3.4], "r²SCAN+rVV10": [2.07, 2.07, -3.2, 0.4, 3.0], "optB88-vdW": [1.94, 1.94, -1.8, 1.6, 4.0], "RPBE": [0.15, 0.15, 13.0, 13.1, 13.1], "log10_prefactor": 18.6}], "Si2Cl6*": [{"step": "Si2Cl6* → Si2Cl6(g)", "rev-vdW-DF2": [0.48, 0.48, 12.6, 13.1, 13.1], "r²SCAN+rVV10": [0.49, 0.49, 12.5, 13.1, 13.1], "optB88-vdW": [0.64, 0.64, 10.9, 11.9, 12.5], "RPBE": [-0.4, 0.0, 13.0, 13.1, 13.1], "log10_prefactor": 17.3}, {"step": "Si2Cl6* → SiCl2SiCl3* + Cl*", "values": "as above"}, {"step": "Si2Cl6* → 2 SiCl3*", "note": "Its top isn't a converged saddle, but is held where a learned potential's was. In DFT further bonds parted beyond its top.", "rev-vdW-DF2": [-1.22, 4.3, 5.6, 6.6], "r²SCAN+rVV10": [-1.37, 0.84, 3.2, 4.7, 5.8], "optB88-vdW": [-1.15, 0.82, 3.5, 5.0, 6.0], "RPBE": [-0.66, 1.35, -2.2, 0.3, 2.0], "log10_prefactor": 12.2}], "H2*": [{"step": "H2* → H2(g)", "rev-vdW-DF2": [0.05, 0.05, 11.1, 11.0, 11.0], "r²SCAN+rVV10": [0.04, 0.04, 11.2, 11.1, 11.0], "optB88-vdW": [0.06, 0.06, 11.0, 10.9, 10.9], "RPBE": [-0.01, 0.0, 11.7, 11.5, 11.4], "log10_prefactor": 11.5}, {"step": "H2* → 2 H*", "values": "as above"}, {"step": "H2* + I* → HI* + H*", "rev-vdW-DF2": [1.06, 1.43, -4.4, -2.0, -0.3], "r²SCAN+rVV10": [1.06, 1.42, -4.3, -1.8, -0.1], "optB88-vdW": [1.06, 1.52, -5.4, -2.7, -0.9], "RPBE": [0.95, 1.6, -6.2, -3.4, -1.5], "bonds_at_the_saddle": "H–H 1.28 Å, H–I 1.79 Å", "log10_prefactor": 10.6}]}, "the_precursor_alone": {"about": "One dose and purge of the precursor on the clean face at 400 °C, in rev-vdW-DF2's simulation.", "gases_given_off_less_taken_up_per_nm2": {"TiI4(g)": -0.99, "TiI3(g)": 0.54, "SiI2(g)": 0.014, "I2(g)": 0.013, "I(g)": 0.0056}, "left_on_each_nm2": {"Si*": 3.8, "I*": 2.2}, "one_of_its_routes": "TiI4(g) → TiI3(g) + I*", "steps": [{"step": "TiI4(g) → TiI4*", "values": "as above"}, {"step": "TiI4* → TiI3* + I*, with no saddle by assumption", "values": "as above"}, {"step": "TiI3* → TiI3(g)", "rev-vdW-DF2": [3.08, 3.08, -13.6, -8.1, -4.3], "r²SCAN+rVV10": [2.84, 2.84, -11.2, -6.1, -2.5], "optB88-vdW": [2.88, 2.88, -11.5, -6.4, -2.8], "RPBE": [1.33, 1.33, 4.9, 7.2, 8.8], "log10_prefactor": 18.9}]}, "by_thermodynamics": {"about": "Each reactant's most favourable overall reaction by itself or with the film, whatever its rate, among the calculated solids and this network's gases, by rev-vdW-DF2's free energy at 300 °C.", "TiI4": "none", "Si2Cl6": {"reaction": "3/2 TiSi2(s) + Si2Cl6(g) → 5 Si(s) + 3/2 TiCl4(g)", "electronic energy, and free energy at 200, 300 and 400 °C with each gas at 1 bar, in eV": {"rev-vdW-DF2": [-0.51, -0.89, -0.96, -1.03], "r²SCAN+rVV10": [-0.49, -0.87, -0.95, -1.02], "optB88-vdW": [-1.12, -1.5, -1.57, -1.64], "RPBE": [-0.65, -1.03, -1.1, -1.17]}, "agreement": "The functionals agree on the sign at 300 °C, where they differ by up to 0.62 eV, or 54% of its mean size."}, "H2": "none"}, "decomposition_in_the_gas": {"method": "Single points in Gaussian bases in our DFT code, on PBE0-D3(BJ) structures, for the single steps that a search with the learned potential OrbMol-v2 found likeliest. Saddles have transition-state theory's rates, and bonds that break without one a ceiling, from rejoining at every collision. The rates are for 10 Pa of the vapour in 100 Pa of N2, and are forward ones alone, so less is lost where the products rejoin. Surfaces, chains and routes of several steps aren't counted, and can be far faster. Against 5 measured rates of silanes' and aluminium alkyls' eliminations at high pressure, the rates were off by a mean factor of 18.1 in ωB97M-V, 19.8 in PBE0-D3(BJ) and 86.0 in r²SCAN-D4. As free-energy barriers, in ωB97M-V, 8 differences between them of over 0.2 eV (0.68 on average) were 29% off, and 100% had the right sign. So ωB97M-V missed our pass mark (tenfold, with differences under 50% off and 85% right in sign). No transition metal's rate was checked, nor the slowing at low pressure. These rates aren't in the simulation.", "TiI4": {"fastest_at_400_°C": "TiI4 → TiI3 + I", "doubts": ["Some of these results are doubtful; see the notes after them."], "log10 of a ceiling on the calculated channels' forward rate per second at 200, 300 and 400 °C": {"ωB97M-V": [-5.8, -2.7, -0.6], "PBE0-D3(BJ)": [-9.5, -5.7, -3.1], "r²SCAN-D4": [-12.3, -7.9, -4.9], "ωB97M(2)": [-12.8, -8.3, -5.2], "CCSD(T)": [-11.4, -7.2, -4.3]}, "notes_on_the_results": {"doubts": ["ωB97M-V's energy of TiI4 → TiI3 + I is 59 kJ/mol below CCSD(T)'s 280 (both electronic), so the main value is unsure."]}}, "Si2Cl6": {"fastest_at_400_°C": "Si2Cl6 → SiCl4 + SiCl2", "log10 of the calculated channels' forward rate per second at 200, 300 and 400 °C": {"ωB97M-V": [-7.2, -3.5, -1.0], "PBE0-D3(BJ)": [-7.7, -3.9, -1.3], "r²SCAN-D4": [-7.7, -4.0, -1.3], "ωB97M(2)": [-8.3, -4.4, -1.7], "CCSD(T)": [-8.8, -4.8, -2.1]}}, "H2": {"fastest_at_400_°C": "H2 → 2 H", "log10 of a ceiling on the calculated channels' forward rate per second at 200, 300 and 400 °C": {"ωB97M-V": [-39.8, -31.6, -25.8], "PBE0-D3(BJ)": [-38.0, -30.1, -24.5], "r²SCAN-D4": [-39.4, -31.3, -25.6], "ωB97M(2)": [-39.8, -31.6, -25.8], "CCSD(T)": [-40.2, -31.9, -26.1]}}}}, "simulated_growth": {"about": "Simulated every 25 °C. Growth is the metal's atoms a nm² in the last cycle, and counts from 0.15. It's unlimited, as in chemical vapour deposition, if it's over 30 or if a dose of the precursor by itself still deposits over a quarter as much after 200 to 1,900 s of it, on the shared steps, which lack any traps or routes that this cycle's add. That deposit may then still be changing, by tenfold or more. What one reactant deposits otherwise is named at about that share, and etching is a net loss of the metal. Such rates assume an endless supply of gas. Self-limited growth needn't be saturated, since the cycle may clear the residues that stop a reactant by itself. A window is where growth is self-limited, the metal's share of the deposit is within 9 at.% of the film's, the precursor doesn't go on depositing with its residues, and no foreign solid is named. One is named only if it's favoured at the end of every dose (in unlimited growth, of the precursor's), among the elements and the incomplete set of compounds, nearly all binary, that were calculated. The face also has to hold over one atom a nm² of each of its foreign elements, even if only in whole ligands, so a solid may be favoured within a window too. Of several, the one that gains most for each of its atoms is named, though another may be more stable. All four functionals put every checked deposition from a halide, a carbonyl or RuO4 too far uphill, by about half of its enthalpy's mean size, so a lack of growth, or etching, may be false even where they agree.", "doubt": "Up to 400 °C the film is etched as TiI3 (which is assumed to be as volatile as TiBr3) in only some functionals (400 °C in RPBE), so that may be their error.", "rev-vdW-DF2": {"outcomes": {"50 to 450 °C": "no growth of TiSi2", "475 to 550 °C": "etching", "575 to 650 °C": "etching; a dose converts or removes nearly all of the main solid within reach, so the amounts may depend on that assumed depth"}, "°C": [100, 150, 200, 250, 300, 350, 400], "Ti in a cycle": [0, 0, 0, 0, 0.012, 0.016, 0.0076], "Si in a cycle": [0, 0, 0, 0, 0.011, 0.015, 0.0075], "Ti from the precursor alone": [0.014, 0, 0, 0, 0, -0.016, "etches all within reach"], "at_400_°C_where_the_cycles_give_no_growth": {"left_on_each_nm2": {"Si*": 3.7, "I*": 1.5}, "most_limiting_step": "H* + I* → HI*, in the dose and purge of H2. Its barrier on the bare face is 1.86 eV. Made ten times faster both ways, it raises the growth a few cycles later from 0.0076 to 0.075, the most of 13 tried that pile up no residue. Over the last 20 of 200 more cycles the mean growth is 0.073 with that haste, and 0.0076 without."}}, "r²SCAN+rVV10": {"outcomes": {"50 to 225 °C": "no growth of TiSi2", "250 °C": "no growth of TiSi2; a dose converts or removes nearly all of the main solid within reach, so the amounts may depend on that assumed depth", "275 to 400 °C": "no growth of TiSi2", "425 to 500 °C": "etching", "525 to 650 °C": "etching; a dose converts or removes nearly all of the main solid within reach, so the amounts may depend on that assumed depth"}, "°C": [100, 150, 200, 250, 300, 350, 400], "Ti in a cycle": [0, 0, 0, -0.013, -0.011, -0.024, -0.15], "Si in a cycle": [0, 0, 0, 0, -0.022, -0.049, -0.3], "Ti from the precursor alone": [0, 0, 0, -0.015, -0.013, "etches all within reach", "etches all within reach"], "still_changing_in_the_last_cycle": "275 to 300 °C", "at_400_°C_where_the_cycles_give_no_growth": {"left_on_each_nm2": {"Si*": 11, "I*": 3.6, "SiI*": 0.22}}}, "optB88-vdW": {"outcomes": {"50 to 425 °C": "no growth of TiSi2", "450 to 500 °C": "etching", "525 to 650 °C": "etching; a dose converts or removes nearly all of the main solid within reach, so the amounts may depend on that assumed depth"}, "°C": [100, 150, 200, 250, 300, 350, 400], "Ti in a cycle": [0, 0, 0, 0, 0.0068, 0, -0.029], "Si in a cycle": [0, 0, 0, 0, 0.0063, 0, -0.059], "Ti from the precursor alone": [0.0084, 0, 0, 0, 0, -0.026, "etches all within reach"], "at_400_°C_where_the_cycles_give_no_growth": {"left_on_each_nm2": {"Si*": 3.8, "I*": 1.3}}}, "RPBE": {"outcomes": {"50 to 375 °C": "no growth of TiSi2", "400 to 575 °C": "etching", "600 to 650 °C": "no growth of TiSi2"}, "°C": [100, 150, 200, 250, 300, 350, 400], "Ti in a cycle": [0, 0, -0.013, -0.011, -0.018, -0.056, -0.15], "Si in a cycle": [0, 0, 0, -0.023, -0.036, -0.11, -0.3], "Ti from the precursor alone": [0, 0, -0.011, -0.014, -0.026, "etches all within reach", "etches all within reach"], "still_changing_in_the_last_cycle": "225 °C", "at_375_°C_where_the_cycles_give_no_growth": {"left_on_each_nm2": {"Si*": 3.8}}}, "rev-vdW-DF2, if every adsorbate crowds every other": {"50 to 425 °C": "no growth of TiSi2", "450 to 525 °C": "etching", "550 to 650 °C": "etching; a dose converts or removes nearly all of the main solid within reach, so the amounts may depend on that assumed depth"}, "rev-vdW-DF2, if a metal atom can join or leave the film with one halogen, as at a kink": {"50 to 450 °C": "no growth of TiSi2", "475 to 550 °C": "etching", "575 to 650 °C": "etching; a dose converts or removes nearly all of the main solid within reach, so the amounts may depend on that assumed depth"}}, "one_simulated_cycle": {"about": "Cycle 100 of rev-vdW-DF2's simulation at 400 °C, on each nm². Only the largest amounts are given.", "doses": [{"dose": "TiI4", "gases_given_off_less_taken_up": {"TiI4(g)": -0.72, "TiI3(g)": 0.71, "I2(g)": 0.0073}, "left_after_its_purge": {"Si*": 3.7, "I*": 2.2, "TiI*": 0.057}, "change_in_solids": {}}, {"dose": "Si2Cl6", "gases_given_off_less_taken_up": {"TiI4(g)": 0.0057, "Si2Cl6(g)": -0.0051}, "left_after_its_purge": {"Si*": 3.7, "I*": 2.2}, "change_in_solids": {"TiSi2(s)": 0.021, "TiSi(s)": 0.021}}, {"dose": "H2", "gases_given_off_less_taken_up": {"HI(g)": 0.72, "H2(g)": -0.37, "HCl(g)": 0.03}, "left_after_its_purge": {"Si*": 3.7, "I*": 1.5}, "change_in_solids": {"TiSi2(s)": -0.04}}]}, "simulated_window_up_to_400_°C": {"rev-vdW-DF2": "none", "r²SCAN+rVV10": "none", "optB88-vdW": "none", "RPBE": "none", "agreement": "No functional has one.", "rev-vdW-DF2, if every adsorbate crowds every other": "none", "rev-vdW-DF2, if a metal atom can join or leave the film with one halogen, as at a kink": "none"}}